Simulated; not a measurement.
{"formula": "Ti6Ni7Al16", "space_group": "Fm-3m", "property": "plasma frequency and Fermi velocity", "method": {"name": "r²SCAN", "program": "The DFT code and BoltzTraP2 26.3.1", "known_error": "In our tests on 28 metals, its plasma frequencies missed the measured ones by 13% in the median and were mostly too high, most of all in the magnets Fe and FeSn, at 1.7 and 2.6 times the measured."}, "notes": ["BoltzTraP2 interpolated the bands from 145 irreducible k-points. The sums over the Fermi surface are at 300 K, without spin–orbit coupling. The plasma frequency is Drude's, unscreened. All electrons are taken to have one mean free path λ, which isn't calculated. Correlations that make electrons heavier are left out."], "structure": {"cell": {"a": 11.734}, "sites": [["Ti", "24e", 0.3173, 0, 0], ["Ni", "4a", 0, 0, 0], ["Ni", "24d", 0, 0.25, 0.25], ["Al", "32f", 0.119, 0.119, 0.119], ["Al", "32f", 0.3372, 0.3372, 0.3372]], "relaxed_in": "r²SCAN", "starting_structure": "a calculated one from the Materials Project"}, "values": {"plasma_frequency_eV": 2.43, "rms_fermi_velocity_1e5_m_per_s": 3.08, "resistivity_times_mean_free_path_1e-16_ohm_m2": 29.4}, "ground_state": {"method": "r²SCAN", "program": "dft", "energy_above_hull_meV_per_atom": 0, "magnetic_order": "none"}, "run_times": {"this_property": ["r²SCAN single point with band energies, 7 runs (29 atoms, 5×5×5 k-mesh): from 6 s (bands at 16 k-points) to 46 s (bands at 320 k-points) on 16 vCPUs (AMD EPYC), summing to 2.6 min.", "BoltzTraP2, band interpolation and Boltzmann transport, 4 runs (29 atoms, 8 bands): from 2 s (16 irreducible k-points) to 4 s (145 irreducible k-points) on 4 vCPUs (AMD EPYC), summing to 11 s.", "Together these used 43 vCPU-minutes."]}}